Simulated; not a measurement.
{"capacitor": "A film of tetragonal (P4mm) BaTiO₃ (001), 17 cation planes thick, ending in TiO₂, at the polar bulk's lattice, between Pt(001) electrodes, with Sn in place of all the outermost cations at the top face", "model": "It's a periodic stack at 0 K, which starts as one domain with abrupt, coherent interfaces, though the search may move their outermost anions. One slab of the electrode joins the film's top to the next image's bottom, which shorts the capacitor. The cell's area is 15.7 Å², each plane has 1 of the film's cations, and the electrodes are strained onto it. All but three planes at each face of the film move sideways as one, so in its middle the octahedra can't tilt, nor the film polarise in its plane. Each electrode is centred on the fourfold axis of a simple perovskite's cell, and the stack is held to whatever symmetry it has.", "method": "Plane-wave PAW DFT in VASP 6.6.1 at 520 eV, with 6 irreducible k-points, Gaussian smearing of 0.15 eV and no spin. For each face the learned potential PET-MAD proposed structures, from the registries that keep a simple perovskite's fourfold axis, at one orientation of the electrode. Where it found several low ones, they were ranked by three DFT steps each, in a film of 9 cation planes whose middle was held as in the bulk. The whole stack's atoms and its third cell vector were then relaxed in r²SCAN+rVV10, with PET-MAD proposing the steps. Every other method is a single point on that structure. A barrier is the distance from the Fermi level to the film's band edge, extrapolated to its outermost cations along the straight line of the electrostatic potential at its middle's atoms, whose slope is the field. In a polar (001) fluorite that line is fitted with a tail from each face, which falls to 31% a plane, so its field is the one that the middle would have without the faces' distortions. r²SCAN+rVV10's edges are those of a crystal that repeats the film's middle, on a Γ-centred mesh and without spin–orbit coupling. Each other method's edges are those, moved by its difference from r²SCAN+rVV10 in the bulk. r²SCAN+rVV10, PBEsol, LDA and RPBE, whose gaps are too small, are each self-consistent in the whole stack, as is TASK, whose gap is wider. The values with HSE06's edges keep r²SCAN+rVV10's potential and Fermi level in the stack. The polarisation is the Berry phase of the crystal that repeats the middle, and the displacement field adds the electrons' response to the film's field, by PBEsol's optical permittivity. A layer's offset is null where it lacks a fifth or more of the bulk's anions. A contact is a pair within 1.2 times the sum of its covalent radii, and isn't a bond where anions lie between two metals.", "known_errors": "These ideal interfaces miss our marks against measured ones, which are rough, oxidised and full of defects. Our 52 barriers with HSE06's edges are a mean of 0.6 eV (28%) off, counting three that we couldn't calculate as wholly wrong, and their changes between electrodes 0.47 eV (94%), with 71% of signs right. In GaN the Fermi level always came out too near the valence band, by up to 1.2 eV. In our own tests, HSE06 in the whole stack differed from its edges alone by a mean of 0.15 eV, and by up to 0.7 (25%). An electrode twice as thick moved two stacks' barriers by up to 0.07 eV (3%), and Quantum ESPRESSO matched VASP's PBEsol barriers to a mean of 0.01 eV (under 1%). The barriers' changes on switching also miss our mark. Eight are a mean of 0.7 eV (130%) from measured ones, which is worse than guessing no change. SrRuO₃'s screening length on BaTiO₃ is 2.1 and 3.4 times two measured ones. An electrode twice as thick moved two stacks' changes by 0.05 eV (14 and 10%). These energies have no measured values to be checked against. Faces of nearly the same energy can have very different barriers, and the search can miss a lower one. Between HfO₂, Hf₀.₅Zr₀.₅O₂ and ZrO₂ on one electrode, beyond the usual shift between those films, 30% of the barriers differed by over 0.25 eV (14% of their mean), and the worst by 2.5 eV, which can reverse the change on switching. So such a difference may come from the face that was found, and not from the film or electrode.", "numerical_checks": {"polarised_upwards": "The relaxation took 8 DFT points, and left a largest force of 0.021 eV/Å. A single point with spin kept some moments, but changed the energy by under 0.005 eV a cell, which is too little to tell whether the stack is magnetic. A finer k-mesh moves PBEsol's barriers by up to 0.049 eV (2.7% of its gap), and the voltage across the film from 0.981 to 1.036 V (by 6%).", "polarised_downwards": "The relaxation took 10 DFT points, and left a largest force of 0.034 eV/Å. A single point with spin kept some moments, but changed the energy by under 0.005 eV a cell, which is too little to tell whether the stack is magnetic. A finer k-mesh moves PBEsol's barriers by up to 0.049 eV (2.7% of its gap), and the voltage across the film from 0.958 to 1.014 V (by 6%)."}, "doubts": ["Some of these results are doubtful; see the notes after them."], "the_film's_bulk": {"lattice": "stress-free", "atoms_in_its_cell": 5, "that_cell's_r²SCAN+rVV10_edges_A": [3.965, 3.965, 4.061], "angles_deg": [90.0, 90.0, 90.0], "gaps_eV": {"r²SCAN+rVV10": 2.23, "PBEsol": 1.83, "LDA": 1.78, "RPBE": 1.91, "TASK": 2.62, "HSE06": 3.33}, "the_polar_phase's_r²SCAN+rVV10_polarisation_across_the_film_uC_per_cm2": 34.4, "its_PBEsol_optical_permittivity": 5.65}, "the_electrodes": {"crystal": "fcc Pt", "face": "Pt(001)", "r²SCAN+rVV10_bulk_a_b_c_A": [3.935, 3.935, 3.935], "principal_strains_to_fit_the_film_percent": [0.8, 0.8], "atomic_planes": 5, "atoms_in_its_first_plane": {"Pt": 2}}, "what_the_change_does": {"about": "These are against the same capacitor with no change. The changed face was searched afresh, so they include any change in its reconstruction or registry, which can outweigh a small change's own effect.", "without_the_change": "It stays polar, with 76% of the bulk's polarisation across its middle.", "polarised_upwards": {"outcome": "It stays polar, with 124% of the bulk's polarisation across its middle.", "shift_of_the_top's_electron_barrier_eV": {"the_methods_agree_in_sign": "yes"}}, "polarised_downwards": {"outcome": "Its polarisation reversed.", "shift_of_the_top's_electron_barrier_eV": {"r²SCAN+rVV10": 1.27, "PBEsol": 1.07, "LDA": 1.05, "RPBE": 1.1, "TASK": 1.43, "the_methods_agree_in_sign": "yes"}}}, "polarised_upwards": {"outcome": "It stays polar, with 124% of the bulk's polarisation across its middle.", "between_the_outermost_cation_planes_A": 33.02, "barriers_at_the_bottom_and_top_eV": {"HSE06's edges on r²SCAN+rVV10's line-up": {"for_electrons": [0.89, 2.03], "for_holes": [2.47, 1.33]}, "r²SCAN+rVV10": {"for_electrons": [0.5, 1.64], "for_holes": [1.75, 0.61]}, "PBEsol": {"for_electrons": [0.36, 1.34], "for_holes": [1.48, 0.5]}, "LDA": {"for_electrons": [0.33, 1.3], "for_holes": [1.46, 0.5]}, "RPBE": {"for_electrons": [0.4, 1.4], "for_holes": [1.53, 0.53]}, "PBEsol_on_a_finer_k-mesh": {"for_electrons": [0.36, 1.39], "for_holes": [1.49, 0.45]}}, "upward_field_in_the_film_MV_per_cm": {"r²SCAN+rVV10": 3.4, "PBEsol": 3.0, "LDA": 2.9, "RPBE": 3.0}, "r²SCAN+rVV10_in_the_middle": {"upward_polarisation_of_its_structure_at_no_field_uC_per_cm2": 42.5, "upward_displacement_field_uC_per_cm2": 44.3, "strain_across_the_film_percent": 0.9}, "r²SCAN+rVV10_cation_planes_from_the_bottom": {"height_A": [0.0, 2.0, 4.1, 6.09, 8.2, 10.18, 12.3, 14.28, 16.39, 18.38, 20.49, 22.47, 24.59, 26.57, 28.69, 30.66, 33.02], "cations'_offset_above_their_layer's_anions_A": [0.08, 0.18, 0.18, 0.18, 0.18, 0.18, 0.18, 0.18, 0.18, 0.18, 0.18, 0.18, 0.18, 0.17, 0.18, 0.16, 0.47], "that_offset_in_the_bulk_A": [0.14, 0.13, 0.14, 0.13, 0.14, 0.13, 0.14, 0.13, 0.14, 0.13, 0.14, 0.13, 0.14, 0.13, 0.14, 0.13, 0.14], "states_at_the_Fermi_level_per_eV_and_cation": [0.11, 0.0076, 0.0047, 0.00013, 0.00013, 2.4e-06, 5.7e-06, 6.7e-08, 1.5e-06, 9.1e-08, 1.8e-05, 4.6e-06, 0.00033, 0.00033, 0.0096, 0.017, 0.086], "cations'_mean_Bader_charge_e": [2.19, 1.57, 2.28, 1.57, 2.28, 1.57, 2.28, 1.57, 2.28, 1.57, 2.28, 1.57, 2.28, 1.57, 2.27, 1.58, 2.26]}, "r²SCAN+rVV10_interfaces": {"bottom": {"outermost_cations_to_the_electrode's_first_plane_A": 2.18, "that_plane's_buckling_A": 0.0, "outermost_non-metals'_heights_beyond_those_cations_A": {"O": [0.08, 0.08]}, "contacts_from_the_film_to_the_electrode": [{"pair": "O–Pt", "per_nm2": 12.7, "shortest_and_mean_A": [2.1, 2.1]}, {"pair": "Ti–Pt", "per_nm2": 25.4, "shortest_and_mean_A": [2.95, 2.95]}], "Bader_charge_of_the_electrode's_nearer_half_e_per_nm2": 0.62, "outermost_non-metals'_mean_Bader_charges_e": {"O": -1.14}, "search": "Of 4 structures relaxed on PET-MAD, no other was distinct and low enough to try in DFT."}, "top": {"outermost_cations_to_the_electrode's_first_plane_A": 2.17, "that_plane's_buckling_A": 0.0, "outermost_non-metals'_heights_beyond_those_cations_A": {"O": [-0.47, -0.47]}, "contacts_from_the_film_to_the_electrode": [{"pair": "Sn–Pt", "per_nm2": 25.4, "shortest_and_mean_A": [2.94, 2.94]}], "Bader_charge_of_the_electrode's_nearer_half_e_per_nm2": -1.3, "outermost_non-metals'_mean_Bader_charges_e": {"O": -1.22}, "search": "PET-MAD relaxed 4 structures, and DFT tried 2. In J/m² over the chosen one, as the mean of both polarities, they had 0.00, 0.36 in r²SCAN+rVV10, roughly, and 0.00, 0.26 on PET-MAD."}}, "r²SCAN+rVV10_structure": {"formula": "Ti8O26Ba8Sn1Pt10", "cell_A": [[3.965, 0.0, 0.0], [0.0, 3.965, 0.0], [0.0, 0.0, 45.219]], "atoms_x_y_z_A": "Pt 3.97 3.97 -4.19; Pt 1.98 1.98 -4.18; Pt 1.98 3.97 -2.18; Pt 3.97 1.98 -2.18; O 1.98 3.97 -0.08; O 3.97 1.98 -0.08; Ti 1.98 1.98 0.00; O 1.98 1.98 1.82; Ba 3.97 3.97 2.00; O 1.98 3.97 3.93; O 3.97 1.98 3.93; Ti 1.98 1.98 4.10; O 1.98 1.98 5.91; Ba 3.97 3.97 6.09; O 1.98 3.97 8.02; O 3.97 1.98 8.02; Ti 1.98 1.98 8.20; O 1.98 1.98 10.01; Ba 3.97 3.97 10.18; O 1.98 3.97 12.12; O 3.97 1.98 12.12; Ti 1.98 1.98 12.30; O 1.98 1.98 14.11; Ba 3.97 3.97 14.28; O 1.98 3.97 16.21; O 3.97 1.98 16.21; Ti 1.98 1.98 16.39; O 1.98 1.98 18.20; Ba 3.97 3.97 18.38; O 1.98 3.97 20.31; O 3.97 1.98 20.31; Ti 1.98 1.98 20.49; O 1.98 1.98 22.30; Ba 3.97 3.97 22.47; O 1.98 3.97 24.41; O 3.97 1.98 24.41; Ti 1.98 1.98 24.59; O 1.98 1.98 26.40; Ba 3.97 3.97 26.57; O 1.98 3.97 28.51; O 3.97 1.98 28.51; Ti 1.98 1.98 28.69; O 1.98 1.98 30.50; Ba 3.97 3.97 30.66; O 1.98 3.97 32.55; O 3.97 1.98 32.55; Sn 1.98 1.98 33.02; Pt 1.98 3.97 35.19; Pt 3.97 1.98 35.19; Pt 1.98 1.98 37.15; Pt 3.97 3.97 37.17; Pt 1.98 3.97 39.09; Pt 3.97 1.98 39.09"}}, "polarised_downwards": {"outcome": "Its polarisation reversed.", "between_the_outermost_cation_planes_A": 33.02, "barriers_at_the_bottom_and_top_eV": {"HSE06's edges on r²SCAN+rVV10's line-up": {"for_electrons": [0.87, 1.98], "for_holes": [2.49, 1.38]}, "r²SCAN+rVV10": {"for_electrons": [0.47, 1.59], "for_holes": [1.77, 0.66]}, "PBEsol": {"for_electrons": [0.34, 1.3], "for_holes": [1.5, 0.54]}, "LDA": {"for_electrons": [0.31, 1.26], "for_holes": [1.48, 0.54]}, "RPBE": {"for_electrons": [0.38, 1.35], "for_holes": [1.55, 0.58]}, "TASK": {"for_electrons": [0.64, 1.86], "for_holes": [2.01, 0.78]}, "PBEsol_on_a_finer_k-mesh": {"for_electrons": [0.34, 1.35], "for_holes": [1.51, 0.5]}}, "upward_field_in_the_film_MV_per_cm": {"r²SCAN+rVV10": 3.4, "PBEsol": 2.9, "LDA": 2.9, "RPBE": 2.9, "TASK": 3.7}, "r²SCAN+rVV10_in_the_middle": {"upward_polarisation_of_its_structure_at_no_field_uC_per_cm2": 42.4, "upward_displacement_field_uC_per_cm2": 44.1, "strain_across_the_film_percent": 0.9}, "r²SCAN+rVV10_cation_planes_from_the_bottom": {"height_A": [0.0, 2.01, 4.11, 6.1, 8.21, 10.19, 12.31, 14.29, 16.4, 18.39, 20.5, 22.48, 24.6, 26.58, 28.7, 30.66, 33.02], "cations'_offset_above_their_layer's_anions_A": [0.08, 0.18, 0.18, 0.18, 0.18, 0.18, 0.18, 0.18, 0.18, 0.18, 0.18, 0.18, 0.18, 0.18, 0.18, 0.16, 0.47], "that_offset_in_the_bulk_A": [-0.14, -0.13, -0.14, -0.13, -0.14, -0.13, -0.14, -0.13, -0.14, -0.13, -0.14, -0.13, -0.14, -0.13, -0.14, -0.13, -0.14], "states_at_the_Fermi_level_per_eV_and_cation": [0.11, 0.0077, 0.0047, 0.00013, 0.00013, 2.4e-06, 5.9e-06, 6.8e-08, 1.5e-06, 8.5e-08, 1.9e-05, 4.3e-06, 0.00034, 0.00031, 0.01, 0.017, 0.089], "cations'_mean_Bader_charge_e": [2.19, 1.57, 2.28, 1.57, 2.28, 1.57, 2.28, 1.57, 2.28, 1.57, 2.28, 1.57, 2.28, 1.57, 2.27, 1.58, 2.26]}, "r²SCAN+rVV10_interfaces": {"bottom": {"outermost_cations_to_the_electrode's_first_plane_A": 2.19, "that_plane's_buckling_A": 0.0, "outermost_non-metals'_heights_beyond_those_cations_A": {"O": [0.08, 0.08]}, "contacts_from_the_film_to_the_electrode": [{"pair": "O–Pt", "per_nm2": 12.7, "shortest_and_mean_A": [2.11, 2.11]}, {"pair": "Ti–Pt", "per_nm2": 25.4, "shortest_and_mean_A": [2.95, 2.95]}], "Bader_charge_of_the_electrode's_nearer_half_e_per_nm2": 0.63, "outermost_non-metals'_mean_Bader_charges_e": {"O": -1.14}, "search": "Of 4 structures relaxed on PET-MAD, no other was distinct and low enough to try in DFT."}, "top": {"outermost_cations_to_the_electrode's_first_plane_A": 2.17, "that_plane's_buckling_A": 0.0, "outermost_non-metals'_heights_beyond_those_cations_A": {"O": [-0.47, -0.47]}, "contacts_from_the_film_to_the_electrode": [{"pair": "Sn–Pt", "per_nm2": 25.4, "shortest_and_mean_A": [2.94, 2.94]}], "Bader_charge_of_the_electrode's_nearer_half_e_per_nm2": -1.29, "outermost_non-metals'_mean_Bader_charges_e": {"O": -1.22}, "search": "PET-MAD relaxed 4 structures, and DFT tried 2. In J/m² over the chosen one, as the mean of both polarities, they had 0.00, 0.36 in r²SCAN+rVV10, roughly, and 0.00, 0.26 on PET-MAD."}}, "r²SCAN+rVV10_structure": {"formula": "Sn1O26Ba8Ti8Pt10", "cell_A": [[3.965, 0.0, 0.0], [0.0, 3.965, 0.0], [0.0, 0.0, 45.208]], "atoms_x_y_z_A": "Pt 1.98 0.00 -6.12; Pt 0.00 1.98 -6.12; Pt 0.00 0.00 -4.19; Pt 1.98 1.98 -4.18; Pt 1.98 0.00 -2.19; Pt 0.00 1.98 -2.19; O 1.98 0.00 -0.08; O 0.00 1.98 -0.08; Ti 1.98 1.98 0.00; O 1.98 1.98 1.83; Ba 0.00 0.00 2.01; O 1.98 0.00 3.93; O 0.00 1.98 3.93; Ti 1.98 1.98 4.11; O 1.98 1.98 5.92; Ba 0.00 0.00 6.10; O 1.98 0.00 8.03; O 0.00 1.98 8.03; Ti 1.98 1.98 8.21; O 1.98 1.98 10.02; Ba 0.00 0.00 10.19; O 1.98 0.00 12.13; O 0.00 1.98 12.13; Ti 1.98 1.98 12.31; O 1.98 1.98 14.11; Ba 0.00 0.00 14.29; O 1.98 0.00 16.23; O 0.00 1.98 16.23; Ti 1.98 1.98 16.40; O 1.98 1.98 18.21; Ba 0.00 0.00 18.39; O 1.98 0.00 20.32; O 0.00 1.98 20.32; Ti 1.98 1.98 20.50; O 1.98 1.98 22.31; Ba 0.00 0.00 22.48; O 1.98 0.00 24.42; O 0.00 1.98 24.42; Ti 1.98 1.98 24.60; O 1.98 1.98 26.40; Ba 0.00 0.00 26.58; O 1.98 0.00 28.51; O 0.00 1.98 28.51; Ti 1.98 1.98 28.70; O 1.98 1.98 30.50; Ba 0.00 0.00 30.66; O 1.98 0.00 32.55; O 0.00 1.98 32.55; Sn 1.98 1.98 33.02; Pt 1.98 0.00 35.19; Pt 0.00 1.98 35.19; Pt 1.98 1.98 37.15; Pt 0.00 0.00 37.16"}}, "notes_on_the_results": {"doubts": ["With the film polarised downwards, it didn't keep its starting state throughout. Its polarisation reversed.", "In the capacitor that it's compared with, in r²SCAN+rVV10 a band edge at a face is past the Fermi level, so carriers have spilled into the film and fill its middle. "]}, "run_times": ["r²SCAN+rVV10 relaxation of the film's bulk crystal in VASP (5 atoms): 494 s on 32 vCPUs (AMD EPYC).", "r²SCAN+rVV10, PBEsol, LDA, RPBE, TASK band edges of the film's bulk crystal in VASP (5 atoms): 51 s on 32 vCPUs (AMD EPYC).", "HSE06 band edges of the film's bulk crystal in VASP (5 atoms): 881 s on 32 vCPUs (AMD EPYC).", "r²SCAN+rVV10 Berry phases and PBEsol optical permittivity of the film's bulk crystal in VASP (5 atoms): 1,003 s on 32 vCPUs (AMD EPYC).", "r²SCAN+rVV10 relaxation of an electrode's bulk crystal in VASP (4 atoms): 309 s on 16 vCPUs (AMD EPYC).", "search for an interface's structure with the learned potential PET-MAD, 4 runs (28 atoms): 26 to 33 s each on 8 vCPUs (AMD EPYC, Intel Xeon).", "first relaxation of a capacitor with the learned potential PET-MAD, 5 runs (33 to 53 atoms): 11 to 18 s each on 8 vCPUs (AMD EPYC, Intel Xeon).", "r²SCAN+rVV10 relaxation of a capacitor in VASP, with steps from PET-MAD, 5 runs (33 to 53 atoms): 460 to 1,801 s each on 32 vCPUs (AMD EPYC, Intel Xeon).", "r²SCAN+rVV10 single point of a capacitor in VASP, with Bader charges by critic2, 3 runs (53 atoms): 350 to 464 s each on 32 vCPUs (AMD EPYC).", "PBEsol, LDA, RPBE single points of a capacitor in VASP, 3 runs (53 atoms): 284 to 405 s each on 32 vCPUs (AMD EPYC).", "PBEsol single point of a capacitor in VASP, 3 runs (53 atoms): 227 to 256 s each on 32 vCPUs (AMD EPYC).", "r²SCAN+rVV10 single point of a capacitor with spin in VASP, 3 runs (53 atoms): 811 to 1,062 s each on 32 vCPUs (AMD EPYC, Intel Xeon).", "single points of a capacitor in VASP, with no result: 727 s on 32 vCPUs (AMD EPYC).", "r²SCAN+rVV10 band edges and Berry phase of a crystal that repeats the film's middle in VASP, 3 runs (5 atoms): 80 to 107 s each on 32 vCPUs (AMD EPYC, Intel Xeon).", "TASK single point of a capacitor in VASP, 2 runs (53 atoms): 306 to 357 s each on 32 vCPUs (AMD EPYC, Intel Xeon)."]}